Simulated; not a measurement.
{"formula": "La12Ni6Sb", "space_group": "Im-3", "property": "Mössbauer parameters", "of": {"nucleus": "121Sb"}, "method": {"name": "r²SCAN", "program": "dft", "known_error": "In our tests its isomer shifts missed 16 measured ones by 0.5 mm/s on average, and its quadrupole couplings missed 83 measured ones of various elements, three of them Sb's, by 10% in the median."}, "notes": ["The parameters are for atoms at rest. Velocities are for the γ ray of 37.13 keV.", "The isomer shift is against InSb, from the density at the nucleus by a straight line that is fitted to the measured shifts of 16 sites. In our tests that line put InSb itself at +0.47 mm/s, and not at zero. How well it ranks similar crystals hasn't been tested.", "The values leave out spin–orbit coupling."], "structure": {"cell": {"a": 10.244}, "sites": [["La", "24g", 0, 0.1816, 0.3132], ["Ni", "12e", 0.1245, 0, 0.5], ["Sb", "2a", 0, 0, 0]], "relaxed_in": "r²SCAN", "starting_structure": "a calculated one from the Alexandria database"}, "values": {"sites": {"Sb": {"isomer_shift_mm_per_s": 1.02, "quadrupole_coupling_mm_per_s": 0}}}, "ground_state": {"method": "r²SCAN", "program": "dft", "energy_above_hull_meV_per_atom": 12, "magnetic_order": "none"}, "notes_on_the_results": {"notes": ["By Löwdin's projections, Sb's valence shell holds 1.62 s and 3.87 p electrons. These counts move charge from anions to cations, so they compare only between sites with like neighbours, and to about 0.03 electron. In a few test crystals an s electron was worth about −19 mm/s of shift, and a p electron +1."]}, "run_times": {"this_property": ["r²SCAN single point with electric field gradients, 2 runs (19 atoms): 15 s (7×7×7 k-mesh) and 19 s (6×6×6 k-mesh) on 16 vCPUs.", "r²SCAN single point (19 atoms, 6×6×6 k-mesh): 20 s on 16 vCPUs (AMD EPYC).", "Together these used 14 vCPU-minutes."]}}